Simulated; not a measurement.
{"formula": "BaCeW2N6", "space_group": "Amm2", "property": "band gap", "method": {"name": "HSE06, without phonons or spin–orbit coupling, but for the values that name the coupling", "program": "dft", "known_error": "In our three tests on gaps that end in an empty f level, HSE06 without spin–orbit coupling lay 0 to 1.1 eV above the measured optical gap."}, "notes": ["The change that spin–orbit coupling makes to the gap is from HSE06 made self-consistent with it.", "Coordinates of k are in the reciprocal axes of the conventional cell."], "structure": {"cell": {"a": 3.825, "b": 7.816, "c": 9.408}, "sites": [["Ba", "2a", 0, 0, 0], ["Ce", "2a", 0, 0, 0.4274], ["W", "4e", 0.5, 0.2327, 0.7317], ["N", "2b", 0.5, 0, 0.2718], ["N", "2b", 0.5, 0, 0.7959], ["N", "4d", 0, 0.2401, 0.2873], ["N", "4e", 0.5, 0.2086, 0.5432]], "relaxed_in": "r²SCAN", "starting_structure": "a calculated one, made by putting other elements into a structure from the Materials Project or the Crystallography Open Database and relaxing it with the learned potential PET-OMat"}, "values": {"band_gap_eV": 0.71, "gap_type": "indirect", "valence_top_at": "zone-boundary point k = (0.5, 0, 1)", "conduction_bottom_at": "zone-boundary point k = (0, 0, 1)", "least_direct_gap_eV": 1.13, "least_direct_gap_at": "zone-boundary point k = (0, 0, 1)", "band_gap_with_spin_orbit_eV": 0.71, "least_direct_gap_with_spin_orbit_eV": 1.02}, "ground_state": {"method": "r²SCAN", "program": "dft", "energy_above_hull_meV_per_atom": 0, "band_gap_eV": 0.24, "band_gap_with_spin_orbit_eV": 0.24, "magnetic_order": "none"}, "run_times": {"this_property": ["HSE06 single point with band energies, 2 runs (10 atoms): 31 s (45 k-points, bands at 2 k-points) and 2.9 min (147 k-points, bands at 6 k-points) on 16 vCPUs.", "HSE06 single point (10 atoms, 147 k-points): 50 s on 16 vCPUs (AMD EPYC).", "HSE06+SOC single point with band energies (10 atoms, 45 k-points, bands at 2 k-points): 3.0 min on 16 vCPUs (AMD EPYC).", "Together these used 1.9 vCPU-hours."]}}